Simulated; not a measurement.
{"formula": "USbS4", "space_group": "C2/m", "property": "orbital make-up of the electronic states", "method": {"name": "r²SCAN+rVV10, with Löwdin's projections of the states", "program": "our DFT code", "known_error": "In our tests on 61 crystals, our DFT code and VASP agreed within 0.05 eV on a centre and 1 point on a share nine times in ten, but another choice of orbitals often changes a share by 10 to 60% of itself, and typically moves a centre by 0.1 eV, or by 0.3 for an early metal's d and 0.7 for a metal's p."}, "notes": ["Our DFT code projects the states on free atoms' orbitals, made orthogonal by Löwdin's method, and our own script averages over energy, so counts and shares are approximate.", "A shell's centre is the mean energy of the middle 80% of its filled states, over all its element's atoms, and its marks are the means around their 10% and 90% points. Its count includes its share of the bonds, so a formally empty shell has one too.", "Energies are from the valence-band top, and states are counted down to −12 eV, or −17 for U 6d, Sb 5s, Sb 5p and S 3p. A shell may have gaps between its marks, so its centre is a mean and needn't be a level. Weight in a distant band can pull a mark far out, and the centre too.", "In reality the 5f states of U are much changed by spin–orbit coupling and by correlation, which are left out, so their figures are only a rough guide.", "The shares of the highest filled and the lowest empty state are means over any states that are degenerate with them. Those within 0.3 eV can differ, since a flatter band nearby can outweigh that state.", "The rest of the states lies in shells that aren't named, such as most elements' outer s, or in no orbital, as between the atoms. Most metals' empty p shells aren't projected on, so their neighbours' counts and shares take in part of that weight.", "The d shell of U is wide enough to take in part of the neighbours' states, so its weight in the filled states can be too high.", "These states are calculated without spin–orbit coupling, which would split Sb 5p.", "The remaining notes are on the crystal's structure and ground state.", "A partly filled 5f shell has several states in r²SCAN, and a calculation can end in one that is up to 0.1 eV per atom above the lowest, with another gap and another ranking of the magnetic orders.", "The ground state's moments on uranium are the spins alone, without the orbital moments that spin–orbit coupling brings. The real moments on uranium, and their order, may be quite different, or they may vanish.", "r²SCAN puts the filled 5f levels of uranium too high and the empty ones too low, so the real gap may be much wider than r²SCAN's.", "With spin–orbit coupling a gap in r²SCAN+rVV10 is usually too narrow, so it needn't be nearer the real one than the gap without.", "r²SCAN+rVV10 can choose the wrong magnetic order, or give one to a crystal that really has none."], "values": {"filled_shells": {"U 6d": {"electrons_per_atom": 2.6, "centre_eV": null, "lower_mark_eV": null, "upper_mark_eV": -1.2}, "U 5f": {"electrons_per_atom": 2.8, "centre_eV": -1.02, "lower_mark_eV": -2.6, "upper_mark_eV": -0.2}, "Sb 5s": {"electrons_per_atom": 1.9, "centre_eV": -7.65, "lower_mark_eV": -13.0, "upper_mark_eV": -0.4}, "Sb 5p": {"electrons_per_atom": 2.2, "centre_eV": null, "lower_mark_eV": null, "upper_mark_eV": -2.6}, "S 3p": {"electrons_per_atom": 4.4, "centre_eV": -2.4, "lower_mark_eV": -4.3, "upper_mark_eV": -1.1}}, "shares_within_0.3_eV_of_the_valence_band_top_percent": {"U 5f": 60, "S 3p": 26, "Sb 5s": 9, "U 6d": 3, "the rest": 1}, "shares_within_0.3_eV_of_the_conduction_band_bottom_percent": {"U 5f": 84, "S 3p": 9, "U 6d": 3, "Sb 5p": 1, "the rest": 2}, "shares_of_the_highest_filled_state_percent": {"S 3p": 47, "U 5f": 27, "Sb 5s": 18, "U 6d": 6, "the rest": 2}, "shares_of_the_lowest_empty_state_percent": {"U 5f": 83, "S 3p": 6, "U 6d": 6, "Sb 5p": 3, "the rest": 2}}, "structure": {"cell": {"a": 13.374, "b": 3.976, "c": 6.849, "beta": 120.68}, "sites": [["U", "2a", 0, 0, 0], ["Sb", "2d", 0, 0.5, 0.5], ["S", "4i", 0.1214, 0, 0.8045], ["S", "4i", 0.3786, 0, 0.7211]], "relaxed_in": "r²SCAN+rVV10", "starting_structure": "a calculated one from the Alexandria database"}, "ground_state": {"method": "r²SCAN+rVV10", "program": "our DFT code", "energy_above_hull_meV_per_atom": 74, "magnetic_order": "antiferromagnetic"}, "notes_on_the_results": {"notes": ["Part of U 6d lies far down, among the s bands, which pull its lower mark down to −12.6 eV, and can pull its centre too, which comes out at −4.75 eV, so neither is given as a value.", "Part of Sb 5p lies far down, among the s bands, which pull its lower mark down to −12.1 eV, and can pull its centre too, which comes out at −4.72 eV, so neither is given as a value."]}, "run_times": {"this_property": ["Our DFT code, r²SCAN+rVV10 single point with density of states (12 atoms, 5×5×5 k-mesh, 800-point k-mesh for the density of states, spin-polarised): 1.9 min on 16 vCPUs (AMD EPYC)."]}}